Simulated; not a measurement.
{"property": "adsorption energy", "adsorbate": "SiH2Cl2", "adsorbate_name": "dichlorosilane", "adsorbate_formula": "H2Cl2Si", "surface": "bare Pt(111)", "series": ["Adsorption of the chlorosilanes on bare Pt(111), changing the number of Cl", "Adsorption of the disubstituted silanes, SiH2X2, on bare Pt(111), changing the group X", "Adsorption of SiH2Cl2 on the close-packed faces of bare metals, changing the metal"], "definition": "The energy of the slab with one adsorbate, less those of the relaxed clean slab and the free adsorbate, so that a negative one means binding. It has no zero-point, thermal or spin–orbit term.", "method": "Plane-wave PAW DFT, with a dipole correction and Gaussian smearing of 0.2 eV, extrapolated to none. r²SCAN+rVV10 relaxed the slabs at a cutoff of 570 eV with a Γ-centred 3×3 mesh. rev-vdW-DF2 and vdW-DF2 each relaxed the lowest structure and its references again, with no search of its own (so a looser form may be lower in it) and with the slab scaled to its own lattice, at 510 eV (570 for vdW-DF2). The free adsorbate is in a box, at Γ with 0.01 eV of smearing. The DFT code's cutoffs are the middle of a smooth edge, and its single points have its search for lower electronic states. The slab's runs have no spin.", "slab": "The slab was cut from the bulk crystal, with 4 atomic layers. The lowest 2 are held at the bulk's places. Its cell has 64 Pt, and one adsorbate on one side, which is 0.94 per nm².", "search": "The learned potential PET-MAD with D3 and another learned potential proposed poses from 208 starts and 48 further moves. DFT took a few steps in 18 trials, and went on to relax 11. The search was for the whole molecule, and didn't look for its reactions, whose products may lie much lower. Starts were put in contact, so a barrier may lie between the gas and a structure here.", "known_errors": "Against 21 measured energies of atoms, CH₃, CO and NO on late transition metals, most at a higher coverage than ours, r²SCAN+rVV10 failed our check. It missed them by 0.55 eV on average (23% of their mean), always binding too strongly, and changes between like cases by 0.14 eV (38%). The other methods' errors in the energies were 20% in rev-vdW-DF2, 8% in vdW-DF2 and 8% in RPBE. For CO and NO alone r²SCAN+rVV10's error was 51%, and it put CO on another site on 4 of 5 metals where it is measured on top. None of those adsorbates had Cl or Si. Against the RPA on its own structures, on Cu, Ru, Mo and TiN, r²SCAN+rVV10 bound molecules more strongly by 0.42 eV on average (44%, in 38 cases), and atoms and radicals by 0.45 eV (12%, in 17). rev-vdW-DF2 did so by 21% and 13%. In 70 random cases, two searches that were at least as thorough as this one differed by over 0.05 eV in five (by up to 1.2 eV, or about 50%), and in a sixth only one of them found a minimum with the molecule whole. So a lower structure is missed in a few per cent or more. In 25 cases, 1.3 to 2 times the area moved the energy by 0.02 eV on average (1%), and 0.19 at most. On ten metallic faces two more held layers moved CO's and O's energies by 0.06 eV on average (2%), and by 0.13 at most.", "notes": ["The energies here count from the unsheared slab, with the crystal's own stacking."], "outcome": "No start stayed whole when DFT relaxed it, even one that began with no bond to the surface, so there is no value for the whole adsorbate. The rest is for the lowest product of those starts or of the same at other sites, which needn't be the lowest that there is.", "energy_of_that_product_eV": {"r²SCAN+rVV10": -3.38, "rev-vdW-DF2": -2.91, "vdW-DF2": -1.74}, "agreement": "The 3 functionals agree on the sign. They span 1.64 eV, or 49% of r²SCAN+rVV10's value.", "in_r²SCAN+rVV10": {"geometry": {"about": "A bond here is a distance within 0.4 Å of the sum of two covalent radii, or 0.3 Å with H.", "binding": "It is split into Cl2Si (bonded to the surface's Pt) and 2 × H (bonded to the surface's Pt). Within the adsorbate 2 Si–H bonds opened.", "bonds_to_the_surface": {"adsorbate Si (which had bonds to 2 Cl and 2 H) to surface Pt": {"ang": [2.28, 2.28], "bond_index_ICOBI": [0.61, 0.61]}, "adsorbate H (which had bonds to 1 Si) to surface Pt": {"ang": [1.83, 1.83, 1.86, 1.86, 1.86, 1.86], "bond_index_ICOBI": [0.24, 0.24, 0.22, 0.22, 0.23, 0.22]}}, "height_of_its_lowest_Si_over_the_outermost_Pt_ang": 1.94, "its_most_changed_bonds_free_and_adsorbed_ang": {"Si–Cl": [[2.04, 2.053], [2.04, 2.049]]}, "largest_move_in_the_slab_but_for_H_ang": {"Pt": 0.18}, "shortest_distance_to_its_periodic_images_ang": 5.39}, "rVV10's_term_within_the_whole_eV": -0.45, "bader_charges_e": {"net_on_the_adsorbate's_atoms": 0.96, "at_its_closest_bonds_before_and_after": {"adsorbate Si (which had bonds to 2 Cl and 2 H)": [2.91, 2.55], "adsorbate H (which had bonds to 1 Si)": [-0.68, -0.05], "surface Pt": [-0.05, -0.49]}}, "dipole_of_the_free_adsorbate_debye": 1.12, "work_function_clean_and_covered_eV": [5.82, 5.68], "d_band_centre_of_the_clean_site_from_the_fermi_level_eV": {"Pt": -2.36}, "other_relaxed_structures": [{"binding": "It is split into Cl2Si (bonded to the surface's Pt) and 2 × H (bonded to the surface's Pt). Within the adsorbate 2 Si–H bonds opened.", "energy_from_the_same_zero_eV": -3.34}], "structure": {"about": "In Å, from the slab's nearest atom, with z along the outward normal.", "cell_ang": [[11.102, 0.0, 0.0], [-5.551, 9.615, 0.0], [0.0, 0.0, 28.0]], "adsorbate": ["Si -4.20 0.05 1.92", "H -1.34 -0.86 0.90", "H -7.06 -0.86 0.90", "Cl -4.20 1.67 3.18", "Cl -4.20 -1.58 3.17"], "nearest_atoms_of_the_slab": ["Pt 0.00 0.00 0.00", "Pt -8.40 0.00 0.00", "Pt -2.79 0.01 0.12", "Pt -5.61 0.01 0.12", "Pt -6.99 -2.49 0.00", "Pt -1.41 -2.49 0.00", "Pt -4.20 2.42 -0.04", "Pt -4.20 -2.49 -0.06", "Pt -9.75 -2.46 -0.06", "Pt -1.40 2.42 -0.05", "Pt -7.00 2.42 -0.05", "Pt -0.04 -1.62 -2.32", "Pt -8.36 -1.62 -2.32", "Pt -1.44 0.77 -2.29", "Pt -6.96 0.77 -2.29", "Pt -5.59 -1.61 -2.29", "Pt -2.81 -1.61 -2.29"]}}, "as_the_other_functionals_relaxed_it": {"rev-vdW-DF2": {"lattice_longer_by_percent": 0.7, "bond_from_its_Si_to_Pt_ang": 2.3}, "vdW-DF2": {"lattice_longer_by_percent": 4.9, "bond_from_its_Si_to_Pt_ang": 2.34}}, "orbital_levels_from_the_vacuum_eV": {"about": "An empty level within 1.2 eV of the vacuum is left out.", "r²SCAN+rVV10": {"free_adsorbate": {"highest_filled": -8.08}}}, "runs_below": "They are those on the slab with its adsorbate, and any that ran out of memory. The references' had like inputs, and are left out with their warnings. The first steps were stopped after six on purpose, which the DFT code can call a failure.", "run_times": ["relaxations with a learned potential, and not DFT (69 atoms): 9 s on one shared H100.", "search for poses with the learned potential PET-MAD-S 1.6.0 and D3 (69 atoms): 1,268 s on 16 vCPUs (AMD EPYC).", "r²SCAN+rVV10 first steps from several poses in the DFT code, 5 runs (69 atoms): 931 to 1,796 s each on 8 vCPUs (AMD EPYC).", "r²SCAN+rVV10 relaxation, 9 runs (69 atoms): 505 to 1,885 s each on 8 vCPUs (AMD EPYC).", "r²SCAN+rVV10 single point, 2 runs (69 atoms): 509 to 961 s each on 8 vCPUs (AMD EPYC).", "rev-vdW-DF2 relaxation (69 atoms): 321 s on 8 vCPUs (AMD EPYC).", "rev-vdW-DF2 single point (69 atoms): 119 s on 8 vCPUs (AMD EPYC).", "vdW-DF2 relaxation (69 atoms): 406 s on 8 vCPUs (AMD EPYC).", "vdW-DF2 single point (69 atoms): 99 s on 16 vCPUs (AMD EPYC)."]}